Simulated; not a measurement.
{"film": "amorphous In–Ga–Zn oxide (In:Ga:Zn = 3:1:2)", "defect": "one H in an oxygen vacancy", "method": "Plane-wave PAW DFT in VASP 6.6.1, with the potentials In_d, Ga_d_GW, Zn, O and H, at 450 eV, in a periodic amorphous cell of about 72 metal atoms, made self-consistent at the one k-point (¼, ¼, ¼). Each run begins with a rough one in PBEsol, which in a charged cell gives a BRMIX warning, as it starts from neutral atoms. Every run is a single point at a structure that r²SCAN relaxed in our DFT code, in a cell that a learned potential had quenched. A defect's structure is a minimum from a search about one site. It needn't be the lowest there, nor its charge the stable one. The cell has one defect for about 100 O, and a uniform background cancels any charge. Its O are matched to the perfect film's by the least movement, which also names any vacant site, and a distance from the defect is from the nearest of that site and its H. r²SCAN and LAK are meta-GGAs, and HSE06 is a screened hybrid. A shift is a core electron's binding energy, as XPS sees it, less its element's mean in the perfect cell. An initial-state shift has no hole, and is that of the depth of r²SCAN's 1s level, for the metals too. A shift with the hole comes from the cost in total energy of taking an electron from one atom's O 1s, In 3d, Ga 2p or Zn 2p shell and out of the cell, while the valence electrons relax, without spin, and the atoms and the other core electrons are held. That cost less the 1s level's depth is set against its mean over eight O, or two atoms of that metal, drawn at random from the perfect cell, and the difference is added to the initial-state shift. A defect's cell is aligned with the perfect one on the levels of the half of the atoms that lie furthest from the defect. The atoms described are any hydroxyl's O, the nearest metal to any H on metal and, where electrons are trapped, the nearby metal or pair of metals whose spheres gain most s electrons in r²SCAN. Beside an H, those must also match the metals that hold the electrons in our DFT code. If that leaves no O or no metal, the most changed one is added, which is that within 4 Å whose 1s level the defect moves most, up or down. In, Ga and Zn count as bonded to O within 2.65, 2.35 and 2.5 Å, and to H within 2.45, 2.2 and 2.25, and H to O within 1.3.", "film's_making": "The film is modelled by 7 cubic, periodic and stoichiometric cells of 168 atoms, with no surface and no hydrogen of their own. A learned potential cooled each from a melt, at 10 K/ps from 1,900 to 700 K, at no pressure. 1 more of this film's cells was dropped for beginning to crystallise. r²SCAN relaxed the cells to zero pressure, though a cube keeps a shear stress of about 1 GPa, and aged them: it put a vacancy (neutral, and +2) or a proton at each O, or a hydride beside each metal atom, relaxed, undid that and relaxed again, and kept any form that was over 0.04 eV lower with no O–O or metal–metal bond. A wider search can still find lower ones. A sputtered or ALD film isn't made so, and its structure may differ.", "known_errors": "An initial-state shift can have the wrong sign beside a defect: in our first 450 or so defects, r²SCAN's hole added 0.4 to 1.0 eV at a hydroxyl, and took 0.3 to 1.0 eV from a metal with trapped electrons, 0.2 ± 0.1 from a hydride's metal and 0.1 ± 0.2 from an O beside a vacancy. Beside a charged defect that was alone, with no free carriers, the shifts would be roughly 0.2 eV higher for each positive charge and lower for each negative one, which can be 100% of them, and that isn't added. The few drawn atoms leave the zero of the shifts with a hole unsure by about 0.04 eV, or 8% of a shift of 0.5 eV. In five defects' cells, a cutoff of 600 eV or four k-points moved r²SCAN's shifts by at most 0.01 eV, or 2% of their mean size. Between gases, such shifts were within about 5% of those of PySCF with all electrons, though each metal had only two or three gases. No larger cell was tried, and no second code has repeated a film.", "lab_check": "Against hydroxyls' measured O 1s shifts in eight crystalline hydroxides and oxyhydroxides, r²SCAN's were 14% (0.16 eV) off on average, mostly too small, which passes our bar of 25%. LAK's and HSE06's were 12% off. In amorphous InGaZnO₄, ZnGa₂O₄ and ZnAl₂O₄, seven separations of O 1s from a metal's line, less the same in that metal's own oxide, were 92% (0.23 eV) off in r²SCAN, which misses that bar, though the sources themselves scatter by 0.1 to 0.3 eV. The shifts of metal–metal bonds in GaSe and InSe had the right sign and were 33% too small, but are too few for a test. No shift at a vacancy or a hydride was checked.", "series": "XPS shifts: single H atoms in oxygen vacancies in amorphous In–Ga–Zn oxide (In:Ga:Zn = 3:1:2)", "cell": {"name": "cell 4, site 73", "atoms_with_no_defect": "In36 Ga12 Zn24 O96", "side_Å": 12.93, "film's_density_g/cm³": 6.19}, "charge": "−1", "hydrogen_is": "H on metal", "metals_about_the_vacant_site_in_the_perfect_film": "In2GaZn", "atoms_within_4_Å_of_the_defect_or_described_below,_by_their_numbers_in_this_cell,_xyz_in_Å": "the vacant site: 0.07 0.47 -0.39; H 167: 0.00 0.00 0.00; Zn 49: -0.86 -1.21 -0.67; Ga 45: -0.94 1.21 1.14; In 24: 2.16 0.61 -0.61; O 76: 0.84 0.58 -2.35; O 131: 0.35 2.46 0.73; In 3: -1.17 1.42 -2.16; O 96: -0.44 -0.12 2.38; O 155: -2.29 1.32 -0.19; O 156: -1.86 -0.65 -2.25; O 161: 0.16 -2.85 -0.72; O 137: 2.50 0.70 1.60; O 141: 2.60 -1.53 -0.53; O 148: -2.44 -1.80 0.49; Ga 47: 0.30 3.84 -0.50; O 153: 0.23 3.28 -2.27; In 33: 1.55 -0.55 3.15; In 31: -1.89 -1.58 2.59; Zn 57: -3.58 -0.34 -0.33; O 163: -2.05 2.01 2.47; Zn 67: -0.72 -0.60 -3.97; Ga 37: 1.88 -3.15 -1.46; In 18: 4.16 -1.17 -2.00", "about_this_form": ["A wider search in r²SCAN has since found a lower form at this site and charge.", "In r²SCAN this form's highest filled level lies over the conduction edge or within 0.3 eV of it, so in a larger cell the band may take its electrons.", "The perfect film here is a lower form of the cell, to which the search for this defect led, though the drawn atoms are the first form's.", "Its H is bonded as at charge +1, and metals nearby trap the two further electrons. Except in Ga-rich films with no In, such forms nearly always lie over their site's form at +1 in HSE06, even with the Fermi level at the conduction edge."], "atoms": [{"line": "O 1s of atom 155", "is": "the most changed O within 4 Å", "neighbours_(and_how_many_O_each_metal_has)": "Ga at 1.90 Å (4 O), Zn at 2.11 Å (4 O), In at 2.25 Å (5 O), In at 2.26 Å (6 O)", "from_the_defect_Å": 2.52, "in_the_perfect_film": "Ga at 1.91 Å (5 O), Zn at 2.11 Å (5 O), In at 2.18 Å (5 O), In at 2.33 Å (6 O)", "moved_from_there_Å": 0.18, "initial-state_shift_in_r²SCAN_eV": 0.83, "of_which_the_change_from_the_perfect_film_eV": 0.51, "shift_with_the_hole_eV": {"r²SCAN": 0.68, "LAK": 0.71, "HSE06": 0.71}}, {"line": "Zn 2p of atom 49", "is": "the nearest metal to an H on metal", "neighbours": "O at 1.93, 1.95 and 2.04 Å; H at 1.63 Å; nearest metal Zn at 2.88 Å", "from_the_defect_Å": 1.63, "in_the_perfect_film": "O at 1.92, 1.98, 1.98 and 2.00 Å; nearest metal Zn at 2.84 Å", "moved_from_there_Å": 0.13, "initial-state_shift_in_r²SCAN_eV": 0.84, "of_which_the_change_from_the_perfect_film_eV": 0.42, "shift_with_the_hole_eV": {"r²SCAN": 0.49, "LAK": 0.49, "HSE06": 0.49}}, {"line": "In 3d of atom 24", "is": "a metal with a share of the trapped electrons", "neighbours": "O at 2.19, 2.19 and 2.23 Å; H at 2.33 Å; nearest metal In at 3.02 Å", "from_the_defect_Å": 2.1, "in_the_perfect_film": "O at 2.08, 2.09, 2.09, 2.16 and 2.47 Å; nearest metal In at 3.14 Å", "moved_from_there_Å": 0.28, "s_electrons_gained_in_r²SCAN": 0.16, "initial-state_shift_in_r²SCAN_eV": 0.57, "of_which_the_change_from_the_perfect_film_eV": 0.12, "shift_with_the_hole_eV": {"r²SCAN": -0.4, "LAK": -0.38, "HSE06": -0.48}}, {"line": "In 3d of atom 18", "is": "a metal with a share of the trapped electrons", "neighbours": "O at 2.06, 2.07, 2.17, 2.26 and 2.27 Å; nearest metal In at 3.02 Å", "from_the_defect_Å": 4.7, "in_the_perfect_film": "O at 2.06, 2.10, 2.18, 2.22, 2.23 and 2.32 Å; nearest metal Zn at 3.06 Å", "moved_from_there_Å": 0.13, "s_electrons_gained_in_r²SCAN": 0.05, "initial-state_shift_in_r²SCAN_eV": 0.23, "of_which_the_change_from_the_perfect_film_eV": 0.54, "shift_with_the_hole_eV": {"r²SCAN": -0.28, "LAK": -0.34, "HSE06": -0.35}}], "other_atoms_within_4_Å": {"columns": "the atom (and its neighbours), its distance from the defect in Å, its initial-state shift in r²SCAN, and the change in that from the perfect film, in eV", "rows": ["Ga 45 (4 O and 1 H, was 5 O) 1.91 0.66 0.49", "O 76 (In3, was In3Zn) 2.11 -0.23 -0.33", "O 131 (InGa2) 2.29 0.58 0.50", "In 3 (6 O) 2.36 0.15 0.40", "O 96 (In2Ga) 2.43 0.43 0.13", "O 156 (InZn3, was InZn4) 2.91 0.02 0.15", "O 161 (InGa2Zn) 2.94 1.02 -0.03", "O 137 (In4) 3.05 0.18 -0.16", "O 141 (In3Ga) 3.06 -0.02 0.18", "O 148 (In2Zn2) 3.07 0.58 0.10", "Ga 47 (4 O) 3.38 0.50 0.17", "O 153 (In3Ga) 3.38 0.27 0.08", "In 33 (6 O) 3.55 0.17 0.10", "In 31 (5 O) 3.58 0.06 0.11", "Zn 57 (4 O, was 5 O) 3.61 0.43 0.28", "O 163 (InGaZn2) 3.79 0.60 0.22", "Zn 67 (4 O) 3.82 -0.11 0.33", "Ga 37 (5 O) 3.95 0.41 0.03"]}, "initial-state_shifts_in_r²SCAN_of_the_cell's_95_O": {"mean_change_from_the_perfect_film_of_the_11_within_4_Å_eV": 0.12, "greatest_eV": {"here": 1.02, "at_the_same_sites_in_the_perfect_film": 1.05}, "number_over_+0.8_eV": {"here": 2, "at_the_same_sites_in_the_perfect_film": 1}}, "rough_addition_to_the_shifts_beside_the_defect_if_it_were_alone,_with_no_background_or_free_carriers,_as_a_point_charge_in_the_film's_calculated_static_permittivity_eV": -0.19, "mean_seconds_for_one_hole_on_16_vCPUs,_with_the_last_two_starting_from_r²SCAN's_orbitals": {"the start in PBEsol": 230, "r²SCAN": 340, "LAK": 537, "HSE06": 2769}, "run_times": ["r²SCAN ground state, with core levels and field gradients, in VASP, 2 runs (168 atoms): 355 to 865 s each on 16 vCPUs (AMD EPYC).", "single points with a core hole in r²SCAN, then LAK, then HSE06, in VASP, 4 runs (168 atoms): 2,844 to 4,640 s each on 16 vCPUs (AMD EPYC, Intel Xeon).", "LAK ground state, with core levels and field gradients, in VASP (168 atoms): 1,022 s on 16 vCPUs (AMD EPYC).", "HSE06 ground state, with core levels and field gradients, in VASP (168 atoms): 2,872 s on 16 vCPUs (Intel Xeon)."]}